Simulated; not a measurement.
{"formula": "C14H10FNO2", "space_group": "P2_1", "property": "orbital make-up of the electronic states", "method": {"name": "r²SCAN+rVV10, with Löwdin's projections of the states", "program": "our DFT code", "known_error": "In our tests on 61 crystals, our DFT code and VASP agreed within 0.05 eV on a centre and 1 point on a share nine times in ten, but another choice of orbitals often changes a share by 10 to 60% of itself, and typically moves a centre by 0.1 eV, or by 0.3 for an early metal's d and 0.7 for a metal's p."}, "notes": ["Our DFT code projects the states on free atoms' orbitals, made orthogonal by Löwdin's method, and our own script averages over energy, so counts and shares are approximate.", "A shell's centre is the mean energy of the middle 80% of its filled states, over all its element's atoms, and its marks are the means around their 10% and 90% points. Its count includes its share of the bonds, so a formally empty shell has one too.", "Energies are from the valence-band top, and states are counted down to −12 eV. A shell may have gaps between its marks, so its centre is a mean and needn't be a level. Weight in a distant band can pull a mark far out, and the centre too.", "The shares of the highest filled and the lowest empty state are means over any states that are degenerate with them. Those within 0.3 eV can differ, since a flatter band nearby can outweigh that state.", "The rest of the states lies in shells that aren't named, such as most elements' outer s, or in no orbital, as between the atoms.", "The remaining notes are on the crystal's structure and ground state.", "In a crystal of molecules, the gap in r²SCAN+rVV10 was typically 35 to 45% narrower than by G₀W₀ in our tests."], "caution": "Some of these results are doubtful; see the notes after them.", "values": {"filled_shells": {"C 2p": {"electrons_per_atom": 2.7, "centre_eV": -5.36, "lower_mark_eV": -10.0, "upper_mark_eV": -1.4}, "H 1s": {"electrons_per_atom": 0.7, "centre_eV": -6.01, "lower_mark_eV": -10.1, "upper_mark_eV": -3.3}, "O 2p": {"electrons_per_atom": 4.3, "centre_eV": -3.83, "lower_mark_eV": -7.9, "upper_mark_eV": -1.2}, "N 2p": {"electrons_per_atom": 2.9, "centre_eV": -6.17, "lower_mark_eV": -11.4, "upper_mark_eV": -0.8}, "F 2p": {"electrons_per_atom": 5.3, "centre_eV": -6.55, "lower_mark_eV": -9.9, "upper_mark_eV": -3.8}}, "shares_within_0.3_eV_of_the_valence_band_top_percent": {"C 2p": 72, "O 2p": 13, "N 2p": 12, "F 2p": 2, "the rest": 1}, "shares_within_0.3_eV_of_the_conduction_band_bottom_percent": {"C 2p": 84, "O 2p": 7, "N 2p": 4, "F 2p": 1, "H 1s": 1, "the rest": 4}, "shares_of_the_highest_filled_state_percent": {"C 2p": 71, "O 2p": 13, "N 2p": 12, "F 2p": 2, "the rest": 1}, "shares_of_the_lowest_empty_state_percent": {"C 2p": 90, "N 2p": 3, "F 2p": 2, "O 2p": 2, "the rest": 4}}, "structure": {"cell": {"a": 4.168, "b": 9.169, "c": 13.566, "beta": 94.37}, "sites": [["C", "2a", 0.0067, 0, 0.0711], ["C", "2a", -0.0002, 0.1745, 0.685], ["C", "2a", 0.0242, 0.8134, 0.2711], ["C", "2a", 0.1134, 0.4366, 0.6884], ["C", "2a", 0.1559, 0.4107, 0.3118], ["C", "2a", 0.15, 0.5509, 0.2702], ["C", "2a", 0.1682, 0.164, 0.5999], ["C", "2a", 0.2725, 0.4181, 0.6042], ["C", "2a", 0.3021, 0.2959, 0.2666], ["C", "2a", 0.3017, 0.5709, 0.1818], ["C", "2a", 0.306, 0.2844, 0.5585], ["C", "2a", 0.3305, 0.7153, 0.1369], ["C", "2a", 0.4421, 0.3161, 0.1773], ["C", "2a", 0.443, 0.4534, 0.1357], ["H", "2a", 0.0244, 0.9189, 0.0132], ["H", "2a", 0.044, 0.3911, 0.38], ["H", "2a", 0.0773, 0.1072, 0.0457], ["H", "2a", 0.0988, 0.5427, 0.7224], ["H", "2a", 0.1966, 0.0589, 0.5654], ["H", "2a", 0.2369, 0.5008, 0.9047], ["H", "2a", 0.3085, 0.1892, 0.301], ["H", "2a", 0.4427, 0.2752, 0.4941], ["H", "2a", 0.4468, 0.9725, 0.9327], ["H", "2a", 0.4483, 0.7258, 0.8591], ["O", "2a", 0.2365, 0.9668, 0.1535], ["O", "2a", 0.4703, 0.7401, 0.0623], ["N", "2a", 0.1895, 0.8269, 0.187], ["F", "2a", 0.4066, 0.5367, 0.5646]], "relaxed_in": "r²SCAN+rVV10", "starting_structure": "a measured one from the Crystallography Open Database"}, "ground_state": {"method": "r²SCAN+rVV10", "program": "our DFT code", "energy_above_hull_meV_per_atom": 296, "magnetic_order": "none"}, "notes_on_the_results": {"notes": ["What a shell has below the lowest energy that is counted, as in the 2s bands of N, O and F, is left out, so its count can be short. That limit may run through a band here, so the marks and centres of H 1s and N 2p may depend on it.", "The remaining notes are on the crystal's structure and ground state.", "Its volume ends 5% smaller than in the measured structure from which it began. The calculation leaves out thermal and zero-point expansion."]}, "run_times": {"this_property": ["Our DFT code, r²SCAN+rVV10 single point with density of states (56 atoms, 54 k-points, 312-point k-mesh for the density of states): 2.5 min on 16 vCPUs (AMD EPYC)."]}}